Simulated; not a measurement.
{"formula": "Pt12AuSb3", "space_group": "P4/mmm", "property": "electric field gradients and quadrupole couplings", "method": {"name": "r²SCAN", "program": "dft", "known_error": "These runs use's own PAW data, which differ from the ground state's."}, "notes": ["The gradients are for atoms at rest. Vzz is the tensor's principal value of largest size. A coupling is the size of eQVzz/h, for the isotope's tabulated quadrupole moment Q (Stone, IAEA, INDC(NDS)-0833, 2021). A site's number counts its element's sites in the structure's order.", "Spin–orbit coupling is left out, which can move the gradients at and beside Pt, Au and Sb. In our tests it moved some heavy elements' by next to nothing, and Bi's in Bi₂Se₃ by over half."], "values": {"sites": {"Pt1": {"Vzz_1e21_V_per_m2": 2.95, "asymmetry": 0.0}, "Pt2": {"Vzz_1e21_V_per_m2": -19.6, "asymmetry": 0.0}, "Pt3": {"Vzz_1e21_V_per_m2": -19.9, "asymmetry": 0.0}, "Pt4": {"Vzz_1e21_V_per_m2": -9.34, "asymmetry": 0.17}, "Pt5": {"Vzz_1e21_V_per_m2": -19.1, "asymmetry": 0.05}, "Au": {"Vzz_1e21_V_per_m2": 6.33, "asymmetry": 0.0, "Vzz_axis": "along c", "isotope": "197Au", "quadrupole_coupling_size_MHz": 83.7, "highest_NQR_line_MHz": 41.8}, "Sb1": {"Vzz_1e21_V_per_m2": -0.2, "asymmetry": 0.0, "isotope": "121Sb", "quadrupole_coupling_size_MHz": 2.67, "highest_NQR_line_MHz": 0.801}, "Sb2": {"Vzz_1e21_V_per_m2": -1.29, "asymmetry": 0.0, "isotope": "121Sb", "quadrupole_coupling_size_MHz": 17.0, "highest_NQR_line_MHz": 5.09}}}, "structure": {"cell": {"a": 4.028, "c": 16.252}, "sites": [["Pt", "1a", 0, 0, 0], ["Pt", "1b", 0, 0, 0.5], ["Pt", "2g", 0, 0, 0.2574], ["Pt", "4i", 0, 0.5, 0.1237], ["Pt", "4i", 0, 0.5, 0.3776], ["Au", "1c", 0.5, 0.5, 0], ["Sb", "1d", 0.5, 0.5, 0.5], ["Sb", "2h", 0.5, 0.5, 0.235]], "relaxed_in": "r²SCAN", "starting_structure": "a calculated one from the Alexandria database"}, "ground_state": {"method": "r²SCAN", "program": "dft", "energy_above_hull_meV_per_atom": 70, "magnetic_order": "none"}, "notes_on_the_results": {"notes": ["By Löwdin's projections in the DFT code, Au's d orbitals hold 9.70 electrons, and dxy + dx²−y² − (dxz + dyz)/2 − dz² is +0.01, with z along the axis of Vzz. These counts move charge from anions to cations, so they compare only between sites with like neighbours, and to about 0.03 electron. A positive imbalance makes Vzz more positive, but uneven p orbitals, which aren't counted, often outweigh it.", "The gradient at Pt1, Pt2, Pt3, Pt4 and Pt5 is what is left of large parts that cancel.", "The gradient at Au is less sure than the known error says. Those of linear gold(I) were 11 to 38% too small, and those of square-planar gold(III) up to 1.9 mm/s off, most of all where the measured one is near zero.", "At Pt1, Pt2, Pt3, Pt4, Pt5, Sb1 and Sb2, a coarser mesh of k-points may change the gradient by up to a quarter, or by 0.04 × 10²¹ V/m² where it is small.", "We haven't compared a gradient at Pt1, Pt2, Pt3, Pt4 and Pt5 with measurement, so the known error doesn't cover it."]}, "run_times": {"this_property": ["r²SCAN single point with electric field gradients (16 atoms, 726 k-points): 94 s on 4 vCPUs (Intel Xeon).", "r²SCAN single point with electric field gradients on a coarser k-mesh as a check (16 atoms, 324 k-points): 29 s on 4 vCPUs (Intel Xeon).", "r²SCAN single point (16 atoms, 864 k-points): 46 s on 16 vCPUs (Intel Xeon).", "Together these used 20 vCPU-minutes."]}}